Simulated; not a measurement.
{"material": "amorphous Ti₀.₉Al₀.₁O₁.₉₅ on Si", "family": "amorphous insulators on silicon, germanium and other cubic channels", "design": {"channel": "Si", "host": "Ti", "guest": "Al", "share": 0.1, "nitrogen": 0}, "what": "one periodic stack of amorphous Ti₀.₉Al₀.₁O₁.₉₅ and Si(001), with two interfaces", "formula": "Al4Ti36O94Si88", "method": "A stack is periodic, with two abrupt interfaces on Si(001), and has no native oxide, interlayer, hydrogen or fixed charge. The insulator has just enough extra anions to take the electrons of the faces' cut bonds. The insulator was melted and quenched between the faces by the learned potential PET-MAD, with every mass set to 25 u, under restraints that keep the channel whole, its back bonds free of anions, the anions apart and the film unpolarised. Then r²SCAN relaxed it for up to about eight steps at one k-point, with the channel's inner planes held, and lined up the two sides by the potentials at their atoms. The insulator's edges are medians over 6 cells of the glass alone, which PET-MAD quenched and r²SCAN relaxed. They are from PBE0 with 1/ε∞ of exact exchange, in one snapshot of PET-MAD's zero-point and 300 K vibrations. The channel's edges are HSE06's at r²SCAN's lattice, with the valence edge raised as spin–orbit coupling raises r²SCAN's. The code is our DFT code, but for the channel's lattice and spin–orbit shift and the glass's ε∞, which are VASP's.", "check_against_measurements": {"summary": "This method failed its check, against internal photoemission from one group on 12 channels and photoemission from seven groups on silicon. Between channels, a change in the insulator's conduction edge over the channel's valence edge was 0.68 eV off (root mean square), where 0.5 was allowed and predicting no change gives 0.70. A change of insulator was 0.69 eV off for electrons, against 0.64, and 0.87 for holes, against 0.92. Without silica, both were about twice as far off as predicting no change. Against internal photoemission, the conduction edges of insulators other than silica lay 0.5 eV too low on silicon, on average, and 0.5 eV too high on germanium. Barriers for holes were 0.7 eV too high on average, and Al₂O₃'s and HfO₂'s on silicon 0.9 to 2.3 eV too high. Nine of the alloy channels weren't compared, SiGe among them. The channel's gap, which the barrier for electrons subtracts, is unchecked, as are the density, the permittivity and the bonds.", "properties": {}}, "caveats": ["The potential feels no long-range field, and it sets where the ions near the interface end up, and so the interface's dipole. Melting eight pairs again in r²SCAN moved their mean barriers by up to 0.7 eV, and the standard errors leave that out.", "A stack has a gap if r²SCAN gives it over 0.3 eV at its one k-point. The others are averaged in, and the mean is unsound if they are the majority.", "By our own rule, a cell is partly crystallised if its cations' strongest Bragg peak is over half a perfect crystal's. Glassy ones have 0.15 to 0.4 of it, and some lie between.", "The hybrid's gaps of these glasses can miss those of real films by about 2 eV either way. Silica's is 9.9 eV against a measured 8.9 (Afanas'ev and Stesmans, 2000)."], "against_photoemission": "This very pair wasn't compared. In the check's TiO₂ on Si, the barrier for holes is 1.13 eV above one group's measured value. This design may miss by another amount.", "this_stack": {"electron_barrier_ev": 0.07, "hole_barrier_ev": 3.566, "r2scan_gap_at_one_k_point_ev": 0.163}, "mean_of_all_stacks": {"electron_barrier_ev": 0.201, "hole_barrier_ev": 3.436, "percent_with_a_gap": 50.0}, "partly_crystallised": false, "strongest_bragg_peak_of_the_cations": 0.226, "mean_atom_of_the_channel_faces": {"bonds_to_insulator_anions": 2.0, "bonds_to_insulator_cations": 0.0, "bonds_along_the_face": 0.0, "share_with_under_four_bonds": 0.0}, "largest_force_left_ev_angstrom": 0.087, "quench_ps": 13.8, "structure_from_learned_potential": {"lattice_angstrom": [[10.88, 0.0, 0.0], [0.0, 10.88, 0.0], [0.0, 0.0, 31.814]], "sites_fractional": [["Si", 0.0284, 0.0058, 0.4261], ["Si", 0.2214, 0.2214, 0.4265], ["Si", 0.9802, 0.4745, 0.4296], ["Si", 0.2739, 0.7691, 0.4243], ["Si", 0.4788, 0.9738, 0.4281], ["Si", 0.7743, 0.2668, 0.429], ["Si", 0.5223, 0.5188, 0.4276], ["Si", 0.7246, 0.728, 0.4283], ["Si", 0.1206, 0.3703, 0.3851], ["Si", 0.3751, 0.1217, 0.3862], ["Si", 0.1319, 0.8725, 0.3814], ["Si", 0.379, 0.6217, 0.3842], ["Si", 0.6298, 0.3733, 0.3861], ["Si", 0.8776, 0.1191, 0.3871], ["Si", 0.6223, 0.8712, 0.385], ["Si", 0.8749, 0.6225, 0.3875], ["Si", 0.997, 0.2461, 0.342], ["Si", 0.2531, 0.0022, 0.3406], ["Si", 0.9981, 0.7472, 0.3429], ["Si", 0.2484, 0.4975, 0.3432], ["Si", 0.5002, 0.25, 0.3437], ["Si", 0.7495, 0.9988, 0.3435], ["Si", 0.4996, 0.7487, 0.3411], ["Si", 0.7509, 0.5004, 0.3425], ["Si", 0.125, 0.125, 0.2992], ["Si", 0.375, 0.375, 0.2992], ["Si", 0.125, 0.625, 0.2992], ["Si", 0.375, 0.875, 0.2992], ["Si", 0.625, 0.125, 0.2992], ["Si", 0.875, 0.375, 0.2992], ["Si", 0.625, 0.625, 0.2992], ["Si", 0.875, 0.875, 0.2992], ["Si", 0.0, 0.0, 0.2565], ["Si", 0.25, 0.25, 0.2565], ["Si", 0.0, 0.5, 0.2565], ["Si", 0.25, 0.75, 0.2565], ["Si", 0.5, 0.0, 0.2565], ["Si", 0.75, 0.25, 0.2565], ["Si", 0.5, 0.5, 0.2565], ["Si", 0.75, 0.75, 0.2565], ["Si", 0.125, 0.375, 0.2137], ["Si", 0.375, 0.125, 0.2137], ["Si", 0.125, 0.875, 0.2137], ["Si", 0.375, 0.625, 0.2137], ["Si", 0.625, 0.375, 0.2137], ["Si", 0.875, 0.125, 0.2137], ["Si", 0.625, 0.875, 0.2137], ["Si", 0.875, 0.625, 0.2137], ["Si", 0.0, 0.25, 0.171], ["Si", 0.25, 0.0, 0.171], ["Si", 0.0, 0.75, 0.171], ["Si", 0.25, 0.5, 0.171], ["Si", 0.5, 0.25, 0.171], ["Si", 0.75, 0.0, 0.171], ["Si", 0.5, 0.75, 0.171], ["Si", 0.75, 0.5, 0.171], ["Si", 0.125, 0.125, 0.1282], ["Si", 0.375, 0.375, 0.1282], ["Si", 0.125, 0.625, 0.1282], ["Si", 0.375, 0.875, 0.1282], ["Si", 0.625, 0.125, 0.1282], ["Si", 0.875, 0.375, 0.1282], ["Si", 0.625, 0.625, 0.1282], ["Si", 0.875, 0.875, 0.1282], ["Si", 0.0016, 0.9983, 0.0846], ["Si", 0.2462, 0.2507, 0.085], ["Si", 0.9991, 0.4997, 0.0832], ["Si", 0.2471, 0.7532, 0.084], ["Si", 0.4981, 0.0021, 0.0842], ["Si", 0.75, 0.2502, 0.0845], ["Si", 0.4973, 0.5033, 0.0876], ["Si", 0.7541, 0.7483, 0.0864], ["Si", 0.1227, 0.3725, 0.0397], ["Si", 0.3685, 0.1262, 0.0412], ["Si", 0.125, 0.8763, 0.0385], ["Si", 0.3722, 0.6231, 0.0439], ["Si", 0.6231, 0.3834, 0.0453], ["Si", 0.8734, 0.1204, 0.042], ["Si", 0.6325, 0.8762, 0.0451], ["Si", 0.8733, 0.6265, 0.0404], ["Si", 0.0121, 0.2244, 0.9985], ["Si", 0.2259, 0.0255, 0.9942], ["Si", 0.9788, 0.7688, 0.9964], ["Si", 0.2707, 0.4812, 0.9992], ["Si", 0.4777, 0.2798, 0.0052], ["Si", 0.7711, 0.9752, 0.9981], ["Si", 0.5215, 0.7332, 0.0068], ["Si", 0.7195, 0.5257, 0.9994], ["O", 0.3791, 0.3816, 0.9879], ["O", 0.216, 0.4975, 0.8747], ["O", 0.7935, 0.0645, 0.6294], ["O", 0.6184, 0.8547, 0.8125], ["O", 0.3037, 0.2116, 0.7366], ["O", 0.6801, 0.8558, 0.5737], ["O", 0.5274, 0.6425, 0.8219], ["Ti", 0.8999, 0.8401, 0.5048], ["Ti", 0.1187, 0.1765, 0.8142], ["O", 0.2824, 0.7267, 0.8187], ["Ti", 0.4541, 0.7941, 0.8402], ["O", 0.5023, 0.1151, 0.7844], ["Al", 0.6006, 0.1435, 0.4988], ["O", 0.7045, 0.2963, 0.7104], ["O", 0.7816, 0.5657, 0.6785], ["O", 0.0764, 0.4921, 0.578], ["Ti", 0.5817, 0.2202, 0.7486], ["O", 0.8067, 0.4952, 0.585], ["O", 0.8748, 0.8732, 0.9847], ["Ti", 0.2015, 0.8882, 0.8166], ["Ti", 0.2864, 0.7269, 0.5958], ["Ti", 0.8338, 0.0093, 0.6827], ["Ti", 0.3654, 0.3675, 0.5049], ["Ti", 0.9489, 0.7392, 0.8298], ["O", 0.6136, 0.6397, 0.6124], ["O", 0.6467, 0.2757, 0.6173], ["O", 0.3397, 0.5041, 0.7149], ["O", 0.4576, 0.4622, 0.4688], ["O", 0.3744, 0.8707, 0.4404], ["O", 0.8637, 0.4239, 0.7448], ["O", 0.3297, 0.5007, 0.7953], ["O", 0.039, 0.8296, 0.7899], ["O", 0.8512, 0.8445, 0.8589], ["O", 0.3296, 0.3271, 0.5646], ["Ti", 0.3643, 0.0514, 0.766], ["Ti", 0.3839, 0.4765, 0.6635], ["Al", 0.0473, 0.8107, 0.7333], ["Ti", 0.5795, 0.886, 0.6978], ["Ti", 0.2907, 0.3356, 0.8648], ["O", 0.981, 0.2113, 0.7838], ["O", 0.9803, 0.4851, 0.9161], ["O", 0.2688, 0.2834, 0.4701], ["O", 0.258, 0.5071, 0.5228], ["O", 0.4457, 0.3798, 0.8563], ["O", 0.7743, 0.7903, 0.4718], ["Ti", 0.1404, 0.624, 0.5071], ["Ti", 0.8594, 0.2475, 0.7474], ["O", 0.0551, 0.5739, 0.7959], ["Ti", 0.5091, 0.2612, 0.5776], ["O", 0.4792, 0.0596, 0.9086], ["O", 0.6802, 0.04, 0.7057], ["O", 0.5538, 0.218, 0.9676], ["O", 0.2003, 0.8404, 0.7244], ["Ti", 0.3021, 0.8876, 0.6826], ["Ti", 0.6207, 0.1361, 0.9239], ["Al", 0.3502, 0.1843, 0.672], ["O", 0.4461, 0.1689, 0.6208], ["O", 0.9376, 0.2646, 0.9563], ["O", 0.273, 0.9919, 0.946], ["O", 0.6353, 0.1145, 0.5528], ["O", 0.171, 0.9435, 0.8655], ["O", 0.1884, 0.038, 0.7844], ["O", 0.2727, 0.0442, 0.6708], ["O", 0.9072, 0.1387, 0.7059], ["Ti", 0.2092, 0.1079, 0.895], ["O", 0.7148, 0.0266, 0.954], ["Ti", 0.6979, 0.9172, 0.8584], ["O", 0.4331, 0.9489, 0.7255], ["O", 0.9602, 0.6924, 0.5295], ["O", 0.1249, 0.4125, 0.7315], ["Ti", 0.2049, 0.5798, 0.8246], ["O", 0.3064, 0.5575, 0.6145], ["Ti", 0.5674, 0.7999, 0.6127], ["O", 0.6174, 0.6318, 0.987], ["O", 0.9881, 0.663, 0.7167], ["Ti", 0.0046, 0.5145, 0.7458], ["Ti", 0.6528, 0.4787, 0.611], ["Ti", 0.5158, 0.4627, 0.8109], ["O", 0.1951, 0.3282, 0.8087], ["O", 0.5676, 0.977, 0.6383], ["O", 0.3094, 0.3345, 0.6567], ["O", 0.4607, 0.821, 0.9712], ["O", 0.6981, 0.2812, 0.904], ["O", 0.3582, 0.7988, 0.8881], ["Ti", 0.6627, 0.6979, 0.7837], ["Ti", 0.6066, 0.1385, 0.6513], ["O", 0.492, 0.3527, 0.7637], ["O", 0.6261, 0.5465, 0.7566], ["O", 0.431, 0.7951, 0.5807], ["O", 0.3768, 0.9254, 0.8103], ["O", 0.2237, 0.8096, 0.6384], ["O", 0.5387, 0.4322, 0.5744], ["Ti", 0.9415, 0.5885, 0.5788], ["O", 0.0671, 0.1555, 0.8683], ["O", 0.1846, 0.7261, 0.5523], ["O", 0.7308, 0.8261, 0.6624], ["O", 0.8191, 0.6709, 0.7999], ["O", 0.5598, 0.4641, 0.668], ["O", 0.9353, 0.877, 0.6995], ["O", 0.0695, 0.6837, 0.8657], ["O", 0.8798, 0.3255, 0.8614], ["O", 0.7669, 0.4634, 0.9566], ["Ti", 0.8585, 0.3664, 0.9206], ["O", 0.2082, 0.7105, 0.4654], ["O", 0.6994, 0.084, 0.8639], ["O", 0.5735, 0.8477, 0.8887], ["O", 0.9346, 0.694, 0.6237], ["O", 0.1157, 0.1242, 0.9823], ["O", 0.0407, 0.5262, 0.4723], ["O", 0.6525, 0.7853, 0.7361], ["Ti", 0.8577, 0.7187, 0.6725], ["O", 0.2891, 0.1581, 0.8475], ["Ti", 0.6863, 0.4676, 0.7107], ["Ti", 0.281, 0.3762, 0.7525], ["Ti", 0.0986, 0.5922, 0.9179], ["O", 0.6611, 0.4017, 0.8268], ["O", 0.4661, 0.7907, 0.668], ["O", 0.0333, 0.7116, 0.9537], ["Ti", 0.7406, 0.2616, 0.8457], ["O", 0.501, 0.1841, 0.696], ["O", 0.8686, 0.9674, 0.54], ["O", 0.9928, 0.92, 0.4666], ["O", 0.8766, 0.3712, 0.4419], ["O", 0.7322, 0.2032, 0.7836], ["O", 0.7187, 0.209, 0.471], ["O", 0.5371, 0.0254, 0.4706], ["O", 0.1237, 0.1143, 0.441], ["Al", 0.2356, 0.455, 0.5767], ["Ti", 0.7445, 0.0039, 0.5761], ["O", 0.254, 0.2615, 0.9147], ["Ti", 0.4256, 0.9045, 0.9242], ["O", 0.6238, 0.6229, 0.4418], ["O", 0.215, 0.5423, 0.9576], ["O", 0.4899, 0.2511, 0.5156]]}, "structure_after_r2scan": {"lattice_angstrom": [[10.88, 0.0, 0.0], [0.0, 10.88, 0.0], [0.0, 0.0, 31.814]], "sites_fractional": [["Si", 0.0265, 0.0111, 0.4261], ["Si", 0.2223, 0.2217, 0.4255], ["Si", 0.9795, 0.4732, 0.4265], ["Si", 0.2736, 0.7768, 0.4252], ["Si", 0.4762, 0.9832, 0.4294], ["Si", 0.7702, 0.2732, 0.4291], ["Si", 0.5231, 0.5198, 0.4274], ["Si", 0.7213, 0.7299, 0.4281], ["Si", 0.1215, 0.3699, 0.3841], ["Si", 0.3743, 0.1237, 0.3853], ["Si", 0.1298, 0.8755, 0.3821], ["Si", 0.376, 0.6242, 0.3862], ["Si", 0.6285, 0.3761, 0.3853], ["Si", 0.8735, 0.1218, 0.3883], ["Si", 0.6198, 0.8761, 0.3865], ["Si", 0.8735, 0.6259, 0.3875], ["Si", 0.9959, 0.2447, 0.342], ["Si", 0.2526, 0.0022, 0.3404], ["Si", 0.9986, 0.7482, 0.3428], ["Si", 0.2494, 0.4989, 0.3431], ["Si", 0.5004, 0.251, 0.343], ["Si", 0.749, 0.9991, 0.3437], ["Si", 0.4991, 0.7498, 0.3421], ["Si", 0.7513, 0.5019, 0.3421], ["Si", 0.125, 0.125, 0.2992], ["Si", 0.375, 0.375, 0.2992], ["Si", 0.125, 0.625, 0.2992], ["Si", 0.375, 0.875, 0.2992], ["Si", 0.625, 0.125, 0.2992], ["Si", 0.875, 0.375, 0.2992], ["Si", 0.625, 0.625, 0.2992], ["Si", 0.875, 0.875, 0.2992], ["Si", 0.0, 0.0, 0.2565], ["Si", 0.25, 0.25, 0.2565], ["Si", 0.0, 0.5, 0.2565], ["Si", 0.25, 0.75, 0.2565], ["Si", 0.5, 0.0, 0.2565], ["Si", 0.75, 0.25, 0.2565], ["Si", 0.5, 0.5, 0.2565], ["Si", 0.75, 0.75, 0.2565], ["Si", 0.125, 0.375, 0.2137], ["Si", 0.375, 0.125, 0.2137], ["Si", 0.125, 0.875, 0.2137], ["Si", 0.375, 0.625, 0.2137], ["Si", 0.625, 0.375, 0.2137], ["Si", 0.875, 0.125, 0.2137], ["Si", 0.625, 0.875, 0.2137], ["Si", 0.875, 0.625, 0.2137], ["Si", 0.0, 0.25, 0.171], ["Si", 0.25, 0.0, 0.171], ["Si", 0.0, 0.75, 0.171], ["Si", 0.25, 0.5, 0.171], ["Si", 0.5, 0.25, 0.171], ["Si", 0.75, 0.0, 0.171], ["Si", 0.5, 0.75, 0.171], ["Si", 0.75, 0.5, 0.171], ["Si", 0.125, 0.125, 0.1282], ["Si", 0.375, 0.375, 0.1282], ["Si", 0.125, 0.625, 0.1282], ["Si", 0.375, 0.875, 0.1282], ["Si", 0.625, 0.125, 0.1282], ["Si", 0.875, 0.375, 0.1282], ["Si", 0.625, 0.625, 0.1282], ["Si", 0.875, 0.875, 0.1282], ["Si", 0.0026, 0.9976, 0.0847], ["Si", 0.2468, 0.2503, 0.0848], ["Si", 0.9999, 0.4991, 0.0834], ["Si", 0.2481, 0.7526, 0.0842], ["Si", 0.4987, 0.0017, 0.0844], ["Si", 0.7506, 0.2498, 0.0848], ["Si", 0.4981, 0.5026, 0.0873], ["Si", 0.7547, 0.7479, 0.0865], ["Si", 0.1239, 0.3736, 0.0393], ["Si", 0.3704, 0.1259, 0.0408], ["Si", 0.1265, 0.8756, 0.0382], ["Si", 0.3731, 0.6241, 0.0436], ["Si", 0.625, 0.382, 0.0451], ["Si", 0.8745, 0.1207, 0.0422], ["Si", 0.633, 0.8763, 0.0452], ["Si", 0.8746, 0.6258, 0.0404], ["Si", 0.0156, 0.2232, 0.9992], ["Si", 0.2275, 0.0255, 0.995], ["Si", 0.9789, 0.7692, 0.9971], ["Si", 0.2725, 0.4822, 0.9991], ["Si", 0.4777, 0.2813, 0.0054], ["Si", 0.7734, 0.9743, 0.9993], ["Si", 0.5252, 0.7315, 0.0071], ["Si", 0.7214, 0.5252, 0.0001], ["O", 0.3811, 0.3835, 0.9872], ["O", 0.2213, 0.4952, 0.8721], ["O", 0.8008, 0.0739, 0.6282], ["O", 0.6302, 0.855, 0.8108], ["O", 0.3213, 0.2171, 0.7301], ["O", 0.6619, 0.8377, 0.5623], ["O", 0.5395, 0.6425, 0.8216], ["Ti", 0.8999, 0.8359, 0.5036], ["Ti", 0.1349, 0.177, 0.8145], ["O", 0.2894, 0.7267, 0.8188], ["Ti", 0.4668, 0.7923, 0.8408], ["O", 0.5143, 0.1157, 0.7817], ["Al", 0.6006, 0.1532, 0.5023], ["O", 0.7199, 0.3053, 0.7123], ["O", 0.807, 0.5804, 0.6814], ["O", 0.0618, 0.4779, 0.5744], ["Ti", 0.5953, 0.2233, 0.7464], ["O", 0.7999, 0.5053, 0.5833], ["O", 0.8756, 0.8731, 0.984], ["Ti", 0.212, 0.8893, 0.8147], ["Ti", 0.2658, 0.7226, 0.5987], ["Ti", 0.8461, 0.0096, 0.6794], ["Ti", 0.3663, 0.369, 0.5047], ["Ti", 0.9579, 0.7432, 0.8283], ["O", 0.6162, 0.6516, 0.6149], ["O", 0.636, 0.2802, 0.615], ["O", 0.359, 0.4881, 0.7071], ["O", 0.4639, 0.457, 0.4697], ["O", 0.3741, 0.8772, 0.4417], ["O", 0.8843, 0.427, 0.7432], ["O", 0.3424, 0.5058, 0.7915], ["O", 0.0508, 0.8343, 0.7886], ["O", 0.8624, 0.8484, 0.8575], ["O", 0.3078, 0.3272, 0.5648], ["Ti", 0.383, 0.0388, 0.7645], ["Ti", 0.4086, 0.4783, 0.6553], ["Al", 0.0706, 0.8186, 0.7322], ["Ti", 0.6001, 0.8793, 0.6917], ["Ti", 0.3004, 0.3366, 0.8661], ["O", 0.9975, 0.2152, 0.7839], ["O", 0.9856, 0.4848, 0.9163], ["O", 0.2788, 0.2793, 0.4695], ["O", 0.2598, 0.5088, 0.5212], ["O", 0.4531, 0.3868, 0.8567], ["O", 0.7693, 0.7957, 0.4716], ["Ti", 0.1353, 0.6223, 0.5039], ["Ti", 0.8741, 0.2491, 0.7479], ["O", 0.0672, 0.5753, 0.7936], ["Ti", 0.4669, 0.2798, 0.587], ["O", 0.4851, 0.0568, 0.9079], ["O", 0.6898, 0.0343, 0.701], ["O", 0.552, 0.2217, 0.9663], ["O", 0.227, 0.8488, 0.7296], ["Ti", 0.3156, 0.888, 0.6822], ["Ti", 0.6232, 0.1371, 0.9251], ["Al", 0.3684, 0.1818, 0.6745], ["O", 0.4569, 0.1389, 0.6185], ["O", 0.9399, 0.2642, 0.9568], ["O", 0.2772, 0.9912, 0.9463], ["O", 0.6684, 0.0905, 0.5476], ["O", 0.1805, 0.9456, 0.8629], ["O", 0.2083, 0.045, 0.7837], ["O", 0.2865, 0.0438, 0.6704], ["O", 0.913, 0.1399, 0.7067], ["Ti", 0.2171, 0.1121, 0.897], ["O", 0.7152, 0.0277, 0.9551], ["Ti", 0.7076, 0.9178, 0.8574], ["O", 0.4556, 0.95, 0.722], ["O", 0.9563, 0.6794, 0.5229], ["O", 0.1446, 0.4168, 0.7297], ["Ti", 0.2162, 0.5782, 0.8224], ["O", 0.2879, 0.5544, 0.6156], ["Ti", 0.5511, 0.8023, 0.6023], ["O", 0.6197, 0.6304, 0.9865], ["O", 0.0204, 0.67, 0.714], ["Ti", 0.0245, 0.5193, 0.7426], ["Ti", 0.652, 0.4924, 0.6128], ["Ti", 0.5264, 0.463, 0.8106], ["O", 0.2188, 0.3231, 0.8071], ["O", 0.5989, 0.9616, 0.627], ["O", 0.3601, 0.3245, 0.646], ["O", 0.4652, 0.8172, 0.9701], ["O", 0.7039, 0.2792, 0.9034], ["O", 0.3669, 0.7969, 0.8874], ["Ti", 0.6721, 0.7009, 0.7824], ["Ti", 0.6192, 0.1354, 0.6436], ["O", 0.5, 0.3506, 0.764], ["O", 0.6399, 0.5436, 0.7578], ["O", 0.4052, 0.7844, 0.5764], ["O", 0.392, 0.9208, 0.8085], ["O", 0.2171, 0.8081, 0.6436], ["O", 0.5014, 0.4548, 0.5914], ["Ti", 0.9407, 0.589, 0.5748], ["O", 0.0784, 0.161, 0.8686], ["O", 0.1587, 0.705, 0.558], ["O", 0.7637, 0.8367, 0.6635], ["O", 0.8305, 0.6762, 0.7961], ["O", 0.5855, 0.4749, 0.6699], ["O", 0.9635, 0.885, 0.6972], ["O", 0.0714, 0.6827, 0.8646], ["O", 0.8869, 0.3241, 0.8616], ["O", 0.7702, 0.4627, 0.9569], ["Ti", 0.8625, 0.367, 0.9216], ["O", 0.2057, 0.7249, 0.4681], ["O", 0.7073, 0.0822, 0.8627], ["O", 0.5813, 0.8472, 0.8869], ["O", 0.9507, 0.6942, 0.6202], ["O", 0.1185, 0.124, 0.9811], ["O", 0.0532, 0.522, 0.4678], ["O", 0.6519, 0.7767, 0.7324], ["Ti", 0.8901, 0.7256, 0.671], ["O", 0.302, 0.1576, 0.8506], ["Ti", 0.7121, 0.4758, 0.7123], ["Ti", 0.3013, 0.3777, 0.7501], ["Ti", 0.1008, 0.5954, 0.9184], ["O", 0.6692, 0.399, 0.8264], ["O", 0.4701, 0.8007, 0.6628], ["O", 0.0336, 0.7121, 0.9537], ["Ti", 0.7492, 0.2595, 0.8462], ["O", 0.5259, 0.1857, 0.692], ["O", 0.8818, 0.933, 0.5486], ["O", 0.9888, 0.9283, 0.4674], ["O", 0.8757, 0.3747, 0.4421], ["O", 0.7444, 0.202, 0.7826], ["O", 0.707, 0.2266, 0.4714], ["O", 0.5232, 0.0469, 0.4719], ["O", 0.1232, 0.1181, 0.4416], ["Al", 0.2216, 0.4611, 0.5741], ["Ti", 0.7422, 0.9788, 0.5772], ["O", 0.2632, 0.2647, 0.9165], ["Ti", 0.4293, 0.9041, 0.9245], ["O", 0.6231, 0.6234, 0.4428], ["O", 0.2191, 0.5429, 0.9564], ["O", 0.4966, 0.2604, 0.5278]]}, "definitions": "The barrier for holes is the channel's valence edge less the insulator's, and that for electrons is the insulator's conduction edge less the channel's. By our own rule, the glass's valence edge passes over one filled level for every 20 anions, which in oxides usually puts it 0.2 to 0.7 eV under the highest, and with nitrogen can put it further. Its conduction edge passes over up to as many empty levels that are spread over fewer than ten atoms.", "run_times": ["r²SCAN and HSE06 on the channel's crystal in our DFT code (8 atoms): 26 s on 16 vCPUs (Intel Xeon).", "melt, quench and vibrations of the glass with PET-MAD, 6 runs (106 atoms): 2,330 to 3,290 s each on 4 vCPUs (AMD EPYC).", "r²SCAN relaxation of the glass in our DFT code, 6 runs (106 atoms): 191 to 702 s each on 16 vCPUs (AMD EPYC, Intel Xeon).", "levels of the glass in our DFT code, once with HSE06 and twice with dielectric-dependent PBE0, 6 runs (106 atoms): 245 to 395 s each on 16 vCPUs (AMD EPYC).", "melt and quench of the insulator on the channel with PET-MAD, 10 runs (222 atoms): 589 to 4,146 s each on 16 vCPUs (AMD EPYC, Intel Xeon).", "r²SCAN relaxation of the stack in our DFT code, 10 runs (222 atoms): 184 to 561 s each on 16 vCPUs (AMD EPYC, Intel Xeon)."]}